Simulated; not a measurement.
{"formula": "C6H15ClN2O", "space_group": "P2_1", "property": "refractive index and optical absorption", "method": {"name": "r²SCAN+rVV10 by independent particles, moved to HSE06's gap, without excitons, local fields, phonons or spin–orbit coupling", "program": "dft", "known_error": "In our tests on three crystals of molecules or rare-gas atoms the refractive index was 6 to 9% too high, partly because their relaxed cells are denser than the measured ones."}, "notes": ["The onsets rest on HSE06's gap, which is too narrow in such crystals, and leave out excitons, which lower a real edge and so take back much of that error, or reverse it. In our two tests, that gap lay 0.3 and 0.4 eV above the measured edge of absorption.", "The remaining notes are on the crystal's structure and ground state.", "In a crystal of molecules, the gap in r²SCAN+rVV10 was typically 35 to 45% narrower than by G₀W₀ in our tests."], "values": {"refractive_index_at_long_wavelengths": 1.58, "electronic_permittivity": 2.51, "refractive_index_at_589_nm": 1.6, "refractive_index_at_589_nm_by_polarisation": {"nearly perpendicular to the ab plane": 1.56, "at 8° from a": 1.62, "along b": 1.62}, "birefringence_at_long_wavelengths": 0.064, "birefringence_at_589_nm": 0.068, "abbe_number": 56, "onset_of_direct_absorption_at_1_per_μm_eV": 6.1, "onset_above_band_gap_eV": 0.08, "onset_of_direct_absorption_at_10_per_μm_eV": 6.65, "direct_absorption_at_589_nm_per_μm": 0, "efficiency_of_an_ideal_solar_cell_0.5_μm_thick_by_direct_absorption_percent": 0.0}, "structure": {"cell": {"a": 7.607, "b": 4.76, "c": 12.148, "beta": 95.32}, "sites": [["C", "2a", 0.0429, -0.0296, 0.3644], ["C", "2a", 0.0747, 0.6515, 0.8225], ["C", "2a", 0.0779, 1, 0.1312], ["C", "2a", 0.1218, 0.5053, 0.7163], ["C", "2a", 0.2681, 0.6646, 0.6641], ["C", "2a", 0.3591, 0.4878, 0.5817], ["H", "2a", 0.0085, 0.8823, 0.4425], ["H", "2a", 0.041, 0.8719, 0.8071], ["H", "2a", 0.1068, 0.1735, 0.3821], ["H", "2a", 0.1407, 0.8315, 0.3324], ["H", "2a", 0.1729, 0.297, 0.7411], ["H", "2a", 0.183, 0.6723, 0.9872], ["H", "2a", 0.2116, 0.8556, 0.6243], ["H", "2a", 0.2681, 0.4189, 0.5121], ["H", "2a", 0.242, 0.3433, 0.1516], ["H", "2a", 0.2972, 0.4585, 0.9079], ["H", "2a", 0.3155, 0.8078, 0.8979], ["H", "2a", 0.3388, 0.0312, 0.1127], ["H", "2a", 0.3684, 0.7367, 0.728], ["H", "2a", 0.418, 0.3015, 0.6228], ["H", "2a", 0.4643, 0.6067, 0.5478], ["O", "2a", 0.056, 0.7544, 0.0974], ["N", "2a", 0.2268, 0.6455, 0.9092], ["N", "2a", 0.2296, 0.137, 0.1324], ["Cl", "2a", 0.4832, 0.1423, 0.8733]], "relaxed_in": "r²SCAN+rVV10", "starting_structure": "a measured one from the Crystallography Open Database"}, "ground_state": {"method": "r²SCAN+rVV10", "program": "dft", "energy_above_hull_meV_per_atom": 74, "magnetic_order": "none"}, "notes_on_the_results": {"notes": ["Every transition is moved up by 1.04 eV, which makes the least direct gap 6.03 eV, as in HSE06. That is also its band gap, to within 0.02 eV.", "The transition across r²SCAN+rVV10's least direct gap, at Γ, is weak: its Kane energy 2|p|²/m is 0.01 eV, as a mean over polarisations. The first transition at that point whose mean Kane energy is 1 eV or more lies 1.11 eV higher.", "Some polarisation reaches 1 per μm at 6.07 eV, and at 6.26 eV all of them do, a spread of 0.18 eV. The first polarisation lies at 45° from c and the last along b, 90° apart. In between, the strongest absorption falls back to 1.2 per μm, at 6.20 eV.", "Up to 13 eV, the mean ε₂, smoothed by 0.1 eV, has peaks of 1.5 at 7.2 eV and 1.3 at 8.4 eV.", "The remaining notes are on the crystal's structure and ground state.", "Its volume ends 6% smaller than in the measured structure from which it began. The calculation leaves out thermal and zero-point expansion."]}, "run_times": {"this_property": ["HSE06 single point with band energies (50 atoms, 18 k-points, bands at 7 k-points): 30 s on 16 vCPUs (AMD EPYC).", "r²SCAN+rVV10 single point with independent-particle optics (50 atoms, 40 k-points, 20-point k-mesh for the optics, 175 bands, k·p interpolation between the k-points): 37 s on 16 vCPUs (AMD EPYC).", "r²SCAN+rVV10 single point with independent-particle optics (50 atoms, 40 k-points, 1 k-point for the optics, 78 empty bands): 24 s on 16 vCPUs (AMD EPYC).", "Together these used 24 vCPU-minutes."]}}